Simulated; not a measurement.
{"formula": "Sr3ZnON2", "space_group": "P4/mmm", "property": "orbital make-up of the electronic states", "method": {"name": "r²SCAN, with Löwdin's projections of the states", "program": "our DFT code", "known_error": "In our tests on 61 crystals, our DFT code and VASP agreed within 0.05 eV on a centre and 1 point on a share nine times in ten, but another choice of orbitals often changes a share by 10 to 60% of itself, and typically moves a centre by 0.1 eV, or by 0.3 for an early metal's d and 0.7 for a metal's p."}, "notes": ["Our DFT code projects the states on free atoms' orbitals, made orthogonal by Löwdin's method, and our own script averages over energy, so counts and shares are approximate.", "A shell's centre is the mean energy of the middle 80% of its filled states, over all its element's atoms, and its marks are the means around their 10% and 90% points. Its count includes its share of the bonds, so a formally empty shell has one too.", "What a shell has below the lowest energy that is counted, as in the 2s bands of N, O and F, is left out, so its count can be short.", "In our tests against measurement (in arXiv:1505.05245 and arXiv:2007.11150), r²SCAN put the d states of Zn and Cd 1.6 to 3.2 eV too high.", "Energies are from the valence-band top, and states are counted down to −12 eV, or −17 for Zn 3d. A shell may have gaps between its marks, so its centre is a mean and needn't be a level. Weight in a distant band can pull a mark far out, and the centre too.", "The shares of the highest filled and the lowest empty state are means over any states that are degenerate with them. Those within 0.3 eV can differ, since a flatter band nearby can outweigh that state.", "The rest of the states lies in shells that aren't named, such as most elements' outer s, or in no orbital, as between the atoms. Most metals' empty p shells aren't projected on, so their neighbours' counts and shares take in part of that weight.", "The empty d shell of Sr is projected on for the shares, and not for the counts.", "The d shell of Sr is wide enough to take in part of the neighbours' states, so its weight in the filled states can be too high.", "The remaining notes are on the crystal's structure and ground state.", "The gap in r²SCAN is typically 20 to 30% too narrow, by our tests."], "values": {"filled_shells": {"Zn 3d": {"electrons_per_atom": 9.9, "centre_eV": -7.09, "lower_mark_eV": -7.2, "upper_mark_eV": -6.9}, "O 2p": {"electrons_per_atom": 5.4, "centre_eV": -2.94, "lower_mark_eV": -3.4, "upper_mark_eV": -2.5}, "N 2p": {"electrons_per_atom": 4.8, "centre_eV": -1.67, "lower_mark_eV": -3.6, "upper_mark_eV": -0.6}}, "shares_within_0.3_eV_of_the_valence_band_top_percent": {"N 2p": 87, "Sr 4d": 6, "Zn 3d": 3, "the rest": 3}, "shares_within_0.3_eV_of_the_conduction_band_bottom_percent": {"Sr 4d": 59, "N 2p": 12, "O 2p": 1, "the rest": 28}, "shares_of_the_highest_filled_state_percent": {"N 2p": 93, "Zn 3d": 3, "the rest": 3}, "shares_of_the_lowest_empty_state_percent": {"Sr 4d": 85, "N 2p": 9, "the rest": 6}}, "structure": {"cell": {"a": 3.802, "c": 8.908}, "sites": [["Sr", "1a", 0, 0, 0], ["Sr", "2h", 0.5, 0.5, 0.2751], ["Zn", "1b", 0, 0, 0.5], ["O", "1c", 0.5, 0.5, 0], ["N", "2g", 0, 0, 0.2952]], "relaxed_in": "r²SCAN", "starting_structure": "a calculated one, made by putting other elements into a structure from the Materials Project or the Crystallography Open Database and relaxing it with the learned potential PET-OMat"}, "ground_state": {"method": "r²SCAN", "program": "our DFT code", "energy_above_hull_meV_per_atom": 10, "magnetic_order": "none"}, "run_times": {"this_property": ["Our DFT code, r²SCAN single point with density of states, 2 runs (7 atoms, 147 k-points, 1,575-point k-mesh for the density of states): 19 to 21 s each on 4 vCPUs (AMD EPYC).", "Of these, the runs added for the analysis of the shells (methods run: r²SCAN) used 84 vCPU-seconds.", "Of these, the runs added for the analysis of the band edges (methods run: r²SCAN) used 76 vCPU-seconds.", "A calculation may also rest on runs that weren't added for it."]}}